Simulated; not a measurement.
{"formula": "Sc3CuZn2", "space_group": "P4/mmm", "property": "plasma frequency and Fermi velocity", "method": {"name": "r²SCAN", "program": "The DFT code and BoltzTraP2 26.3.1", "known_error": "In our tests on 28 metals, its plasma frequencies missed the measured ones by 13% in the median and were mostly too high, most of all in the magnets Fe and FeSn, at 1.7 and 2.6 times the measured."}, "notes": ["BoltzTraP2 interpolated the bands from 462 irreducible k-points. The sums over the Fermi surface are at 300 K, without spin–orbit coupling. The plasma frequency is Drude's, unscreened. All electrons are taken to have one mean free path λ, which isn't calculated. Correlations that make electrons heavier are left out."], "values": {"plasma_frequency_eV": 4.51, "rms_fermi_velocity_1e5_m_per_s": 4.55, "resistivity_times_mean_free_path_1e-16_ohm_m2": 11.4, "lowest_plasma_frequency_eV": 4.15, "highest_plasma_frequency_eV": 4.67, "resistivity_times_mean_free_path_along_best_axis_1e-16_ohm_m2": 10.7, "resistivity_times_mean_free_path_along_worst_axis_1e-16_ohm_m2": 13.1}, "structure": {"cell": {"a": 3.293, "c": 9.939}, "sites": [["Sc", "1a", 0, 0, 0], ["Sc", "2g", 0, 0, 0.3403], ["Cu", "1d", 0.5, 0.5, 0.5], ["Zn", "2h", 0.5, 0.5, 0.1681]], "relaxed_in": "r²SCAN", "starting_structure": "a calculated one from the Alexandria database"}, "ground_state": {"method": "r²SCAN", "program": "dft", "energy_above_hull_meV_per_atom": 2, "magnetic_order": "none"}, "notes_on_the_results": {"notes": ["The plasma frequency is 4.67 eV in the ab plane and 4.15 along c, with a root mean square of 4.51. On their own k-mesh, these sums have 0.67 states per eV and atom at the Fermi level.", "The resistivity times λ is 10.7 × 10⁻¹⁶ Ω m² in the ab plane and 13.1 along c, with a harmonic mean of 11.4."]}, "run_times": {"this_property": ["r²SCAN single point with band energies, 4 runs (6 atoms, 392 k-points): from 11 s (bands at 84 k-points) to 24 s (bands at 320 k-points) on 4 vCPUs (AMD EPYC), summing to 74 s.", "r²SCAN single point with band energies (6 atoms, 392 k-points, bands at 462 k-points): 7 s on 16 vCPUs (AMD EPYC).", "BoltzTraP2, band interpolation and Boltzmann transport, 3 runs (6 atoms, 5 bands): from 7 s (192 irreducible k-points) to 13 s (462 irreducible k-points) on 4 vCPUs (Intel Xeon), summing to 28 s.", "Together these used 8.7 vCPU-minutes."]}}